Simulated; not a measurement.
{"formula": "Zr5Mn4Ir", "space_group": "P4/mmm", "property": "Mössbauer parameters", "of": {"nucleus": "193Ir"}, "method": {"name": "r²SCAN", "program": "dft", "known_error": "These runs use the DFT code's usual PAW data, as the ground state did."}, "notes": ["The hyperfine field rests on the calculated magnetic order, leaves out its orbital and dipolar parts, which can be as large, and isn't given as a value. It has hardly been tested at this nucleus, and may be several times off.", "Spin–orbit coupling is left out, which can move the gradients at and beside Ir. In our tests it moved some heavy elements' by next to nothing, and Bi's in Bi₂Se₃ by over half.", "The gradients are those of the magnetic state, whose order, uneven filling of the orbitals or slight distortion can give a site a gradient or an asymmetry that the structure's symmetry forbids.", "The remaining notes are on the crystal's structure and ground state.", "r²SCAN can give a metal moments that are too large, or that the real one lacks, and can choose the wrong order.", "r²SCAN's large moments on Mn made several metals' volumes over 5% too large in our tests."], "caution": "The crystal's structure or ground state is in some doubt; see the notes after the results.", "values": {"sites": {"Ir": {"isomer_shift_mm_per_s": 1.4, "quadrupole_splitting_mm_per_s": 0.26, "Vzz_1e21_V_per_m2": 1.71, "asymmetry": 0, "Vzz_axis": "along c", "contact_hyperfine_field_T": null}}}, "structure": {"cell": {"a": 3.103, "c": 19.38}, "sites": [["Zr", "1a", 0, 0, 0], ["Zr", "2g", 0, 0, 0.2055], ["Zr", "2g", 0, 0, 0.4073], ["Mn", "2h", 0.5, 0.5, 0.1016], ["Mn", "2h", 0.5, 0.5, 0.306], ["Ir", "1d", 0.5, 0.5, 0.5]], "relaxed_in": "r²SCAN", "starting_structure": "a guess, made by putting other elements into a known structure and scaling its cell"}, "ground_state": {"method": "r²SCAN", "program": "dft", "energy_above_hull_meV_per_atom": 141, "magnetic_order": "antiferromagnetic"}, "notes_on_the_results": {"notes": ["The parameters are for atoms at rest. Velocities are for the γ ray of 73 keV. The splitting has the sign of eQVzz, for the ground level's tabulated quadrupole moment Q of +751 mb (Stone, IAEA, INDC(NDS)-0833, 2021).", "At Ir, a coarser mesh of k-points changes the quadrupole splitting by 0.02 mm/s.", "At Ir the calculation gives a contact hyperfine field of zero.", "By Löwdin's projections in the DFT code, Ir's d orbitals hold 8.01 electrons, and dxy + dx²−y² − (dxz + dyz)/2 − dz² is +0.04, with z along the axis of Vzz. These counts move charge from anions to cations, so they compare only between sites with like neighbours, and to about 0.03 electron. A positive imbalance makes Vzz more positive, but uneven p orbitals, which aren't counted, often outweigh it.", "The isomer shift is against Ir metal, from the density at the nucleus by a straight line that is fitted to the measured shifts of 7 sites. So few sites make the known error itself unsure, and five of them are complex ions, which we calculated in salts of our own choice.", "The remaining notes are on the crystal's structure and ground state.", "The crystal's relaxation moved far from the starting structure."]}, "run_times": {"this_property": ["r²SCAN single point with electric field gradients (10 atoms, 2,028 k-points, spin-polarised): 2.4 min on 16 vCPUs (Intel Xeon).", "r²SCAN single point with electric field gradients on a coarser k-mesh as a check (10 atoms, 1,024 k-points, spin-polarised): 8.8 min on 4 vCPUs (Intel Xeon).", "r²SCAN single point (10 atoms, 484 k-points, spin-polarised): 33 s on 16 vCPUs (AMD EPYC).", "Together these used 83 vCPU-minutes."]}}